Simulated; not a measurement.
{"formula": "Ba4O3", "space_group": "P-43m", "property": "point defect", "of": {"defect": "O vacancy"}, "method": {"name": "r²SCAN+rVV10 supercell at one k-point, searched from several starting structures in PBEsol, relaxed in VASP, given its energies by single points in our DFT code, corrected for its size, and set against HSE06's band edges", "program": "VASP 6.6.1 for the supercells' structures, with our DFT code for their energies, our DFT code for the band edges and the permittivity, and pydefect 0.10.1 for the correction", "known_error": "Seven anion vacancies' levels were 0.6 eV from measured ones on average; formation energies were 0.5 eV off for Schottky and Frenkel pairs, nearly all in halides, and a like calculation of neutral oxygen vacancies was 0.8 eV off. All those tests but the oxygen vacancies' had VASP's energies for the supercells, and not our DFT code's. The cells weren't relaxed again in our DFT code, which would usually change the energies only slightly. A capture's relaxation and emission peak are more sensitive to that."}, "notes": ["Charges from +2 to −2 were calculated, in a supercell of 56 atoms whose images lie 12.1 Å apart. There, at one mean-value k-point, away from Γ, VASP relaxed eleven defect structures with PBEsol, and then, with r²SCAN+rVV10, the best at each charge that the defect held. A relaxation stops, often at its first step in the second functional, once it is predicted to gain under 4 meV more in the first or 8 meV in the second, and that gain is counted. One that runs out of steps may have up to 50 meV left. The size correction (after Kumagai and Oba) uses a static permittivity of 18.0, from our DFT code's perturbation theory with r²SCAN. That functional gives this crystal a direct gap of only 0.55 eV, so the permittivity is a rough one, from a coarse k-mesh that avoids the points of high symmetry."], "caution": "Some of these results are doubtful; see the notes after them.", "values": {"host_band_gap_eV": 0.45, "stable_charges": [0, -1], "further_charges_may_be_stable": true, "transition_levels": [{"charges": "0/-1", "above_valence_band_eV": 0.2, "below_conduction_band_eV": 0.25}], "formation_energy_with_fermi_level_at_valence_band_top_eV": {"+2": 0.66, "0": 0.1, "-1": 0.3, "-2": 1.33}, "formation_energy_with_fermi_level_in_mid_gap_eV": 0.07, "growth_for_these_energies": {"favours_the_defect": "most", "chemical_potentials_from_elements_at_0_K_eV": {"O": -5.66}, "in_equilibrium_with": ["the phases into which the crystal would decompose, in its place", "elemental Ba", "solid BaO from the Materials Project"]}, "unpaired_electrons": {"0": null, "-1": 1}, "capture_of_a_carrier": {"charge_before": 0, "captures": "electron", "zero_phonon_line_eV": 0.25, "relaxation_energy_eV": 0.08, "mean_phonon_energy_meV": null, "huang_rhys_factor": null, "classical_barrier_to_nonradiative_capture_eV": null, "emission_peak_if_radiative_eV": 0.18, "emission_width_at_300_K_eV": 0.15}}, "structure": {"cell": {"a": 6.029}, "sites": [["Ba", "4e", 0.2673, 0.2673, 0.2673], ["O", "3c", 0, 0.5, 0.5]], "relaxed_in": "r²SCAN+rVV10", "starting_structure": "a calculated one from the Alexandria database"}, "ground_state": {"method": "r²SCAN+rVV10", "program": "our DFT code", "energy_above_hull_meV_per_atom": 123, "magnetic_order": "none"}, "notes_on_the_results": {"notes": ["Aligned by the mean electrostatic potential, HSE06's valence-band top lies 0.08 eV below r²SCAN+rVV10's, and its conduction-band bottom 0.03 eV above r²SCAN+rVV10's, whose gap is 0.35 eV with the supercell's settings. Unless it is said below, a deep level stays put while those edges move, so its depth changes by that edge's shift.", "The formation energies and levels are from single points in our DFT code with r²SCAN+rVV10, at the same k-point, on the structures that VASP relaxed: the perfect cell's and the defect's at charges of +2, +1, 0, −1 and −2. The elements' energies are our DFT code's too, as the chemical potentials are. The structures, the spins, the orbitals that decide which states count and the relaxation that follows a capture are VASP's. So are r²SCAN's own gap and band edges above.", "No positive state was found to be stable in the gap (though the crossing (+2/0) lies only 0.28 eV inside the valence band).", "At a charge of 0, with two unpaired electrons and 49% of the atoms' spin on four Ba, its 4 nearest Ba (at first 2.56 Å away) move about 0.2 Å outwards. At a charge of −1, with one unpaired electron and 46% of the atoms' spin on eight Ba, its 4 nearest Ba (at first 2.56 Å away) move about 0.25 Å outwards.", "These energies put the crystal 123 meV per atom above its competing phases of other formulas, so it is taken as level with them, which narrows the chemical potentials' range or fixes them.", "At a charge of 0 the defect can capture an electron from the conduction-band bottom, which frees 0.25 eV. The atoms then move, by 1.8 amu^½ Å in mass-weighted distance, and give 0.08 eV to phonons, so the emission peaks at 0.18 eV. Of that relaxation, 0.03 eV is the correction for the cell's size, mostly for the ions' polarisation beyond it. The motion and its forces are only those within the cell. They relax too little within the cell for the phonons' energy to be told from noise, but by a classical estimate the band is 0.15 eV wide at half its height at 300 K. As it came, that energy is 19 meV, for a Huang–Rhys factor of 4.1, which is only for information. The two states' parabolas cross 0.10 eV up, which is the classical barrier to capture without light. Any error in HSE06's gap passes into these energies. With so little relaxation the barrier can't be told from noise either. In our tests in GaN, this method's emission peaks were 0.15 to 0.9 eV too low.", "The spin isn't settled, since with no unpaired electrons the charge of 0 lies only about 0.05 eV higher than with two.", "These further numbers aren't settled. A state at a charge of +1 isn't counted, since a carrier is too loosely held for this method to be trusted on its energy. If it is counted, then by r²SCAN+rVV10's own states, at +2, +1, 0, −1 and −2, (+1/0) lies 0.11 eV above the valence-band top. A carrier in a wide orbital is counted from its band edge there, and moves with it from r²SCAN to HSE06. The energy of so spread a hole depends on the cell. At its one k-point, the perfect crystal's highest filled level lies 0.24 eV below the valence-band top.", "O₂ is taken as no richer than at 1000 K and 1 bar, and all else is at 0 K. With the Fermi level less than 0.16 eV below the conduction-band bottom its energy is below zero, so it would form until it had pushed the Fermi level back. No growth is in equilibrium with so unstable a crystal. Its own atoms' chemical potentials are on average 0.12 eV higher than those that are used, and one element's may be many times that, which would shift the formation energies, but not the levels.", "At a charge of +2 and −2, where it isn't stable, the last carriers may be the band's own, which only so small a cell holds near the defect. Each charge's spin was chosen at a k-point that splits degenerate levels, and in PBEsol unless another came close there, so a higher one may be the true one.", "The remaining notes are on the crystal's structure and ground state.", "Another structure of this formula, one from Alexandria in space group R-3m, lies 79 meV per atom below the crystal.", "In r²SCAN+rVV10, a gap as narrow as this crystal's is often half the real one, or less."]}, "run_times": {"this_property": ["Our DFT code, r²SCAN single point, 2 runs (7 atoms): 7 s (54 k-points) and 9 s (256 k-points) on 4 vCPUs (AMD EPYC).", "Our DFT code, r²SCAN single point with band energies, 3 runs (7 atoms, 5×5×5 k-mesh): from 8 s (bands at 10 k-points) to 16 s (bands at 28 k-points) on 4 vCPUs (AMD EPYC), summing to 38 s.", "Our DFT code, HSE06 single point with band energies (7 atoms, 5×5×5 k-mesh, bands at 3 k-points): 62 s on 16 vCPUs (Intel Xeon).", "Our DFT code, r²SCAN single point with band energies (7 atoms, 5×5×5 k-mesh, bands at 4 k-points): 5 s on 4 vCPUs (Intel Xeon).", "Our DFT code, r²SCAN DFPT permittivity and Born charges with their ground state (7 atoms, 54 k-points): 60 s on 4 vCPUs (Intel Xeon).", "Our DFT code, r²SCAN DFPT Γ-point phonons with their ground state (7 atoms, 54 k-points): 5.2 min on 4 vCPUs (Intel Xeon).", "pydefect, finite-size charge corrections, 15 runs: 2 to 4 s each on 4 vCPUs (AMD EPYC), summing to 34 s.", "Our DFT code, r²SCAN+rVV10 single point, 6 runs (1 k-point): from 34 s (55 atoms, charged cell) to 5.5 min (55 atoms, spin-polarised, charged cell) on 4 vCPUs (Intel Xeon), summing to 14 min.", "Our DFT code, r²SCAN+rVV10 single point with band energies (7 atoms, 5×5×5 k-mesh, bands at 4 k-points): 7 s on 4 vCPUs (Intel Xeon).", "Its runs, timed or not, include those on the perfect crystal, and any on an element, but not those behind its hull of competing phases."]}}